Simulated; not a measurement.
{"formula": "Li2C2", "space_group": "Immm", "property": "refractive index and optical absorption", "method": {"name": "r²SCAN by independent particles, moved to HSE06's gap, without excitons, local fields, phonons or spin–orbit coupling", "program": "dft", "known_error": "In our tests on 54 crystals with direct gaps over 1.2 eV, it missed the refractive index measured below the gap by 3% on average, while Abbe numbers were about a quarter too high, and absorption near the edge was often only half the measured."}, "notes": ["Local fields, which are strong in a molecule or a molecular ion, would lower the index most along its bonds, and can halve the birefringence.", "The remaining notes are on the crystal's structure and ground state.", "The gap in r²SCAN is typically 20 to 30% too narrow, by our tests."], "values": {"refractive_index_at_long_wavelengths": 1.83, "electronic_permittivity": 3.34, "refractive_index_at_589_nm": 1.87, "refractive_index_at_589_nm_by_polarisation": {"along a": 1.72, "along b": 2.1, "along c": 1.78}, "birefringence_at_long_wavelengths": 0.342, "birefringence_at_589_nm": 0.382, "abbe_number": 26, "onset_of_direct_absorption_at_1_per_μm_eV": 4.84, "onset_above_band_gap_eV": 0.11, "onset_of_direct_absorption_at_10_per_μm_eV": 5.17, "direct_absorption_at_589_nm_per_μm": 0, "efficiency_of_an_ideal_solar_cell_0.5_μm_thick_by_direct_absorption_percent": 0.0}, "structure": {"cell": {"a": 3.611, "b": 4.822, "c": 5.358}, "sites": [["Li", "4i", 0, 0, 0.2387], ["C", "4g", 0, 0.3705, 0]], "relaxed_in": "r²SCAN", "starting_structure": "a measured one from the Crystallography Open Database"}, "ground_state": {"method": "r²SCAN", "program": "dft", "energy_above_hull_meV_per_atom": 11, "magnetic_order": "none"}, "notes_on_the_results": {"notes": ["Every transition is moved up by 0.75 eV, which makes the least direct gap 4.73 eV, as in HSE06. That is also its band gap.", "The transition across r²SCAN's least direct gap, at Γ, is forbidden or nearly so: its Kane energy 2|p|²/m is under 0.01 eV. The first transition at that point whose mean Kane energy is 1 eV or more lies 0.12 eV higher.", "Some polarisation reaches 1 per μm at 4.83 eV, and at 4.95 eV all of them do, a spread of 0.13 eV. By axis, it is first reached at 4.95 eV along a, 4.83 eV along b and 4.85 eV along c.", "Up to 12 eV, the mean ε₂, smoothed, has peaks of 4.8 at 8.0 eV and 3.9 at 10.5 eV.", "The onsets share the error of HSE06's gap. In our tests on crystals other than halides to which it gave 4 to 6 eV, HSE06 missed 14 measured band gaps by 0.4 eV on average, nearly always too narrow, and 28 edges of absorption by as much, either way."]}, "run_times": {"this_property": ["HSE06 single point with band energies (4 atoms, 5×5×5 k-mesh, bands at 6 k-points): 6 s on 16 vCPUs (AMD EPYC).", "r²SCAN single point with independent-particle optics, 2 runs (4 atoms, 384 k-points): 3 s (1 k-point for the optics, 8 empty bands) and 8 s (12 empty bands) on 4 vCPUs (AMD EPYC).", "Together these used 2.3 vCPU-minutes."]}}